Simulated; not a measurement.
{"material": "amorphous Zr₅₃Ti₄₇ oxide", "nominal_atomic_percent": {"O": 66.67, "Ti": 15.67, "Zr": 17.67}, "how_its_cells_were_made": "The learned potential PET-MAD-S 1.6 cooled 6 melts of about 102 atoms (starting temperature 3300 to 4000 K) at 73 to 89 K/ps, with its pressure corrected to DFT's, to 45% of their starting temperature, and then to 300 K in a few ps. VASP, in r²SCAN+rVV10 without spin, then relaxed each glass's atoms and volume at 0 K. Springs kept the hot anions from pairing. So fast a quench leaves more disorder than a real glass has, and the composition may really crystallise or unmix.", "cell": "Number 2 of 6. One cell's values scatter about the glass's.", "atoms_in_the_cell": {"O": 68, "Ti": 16, "Zr": 18}, "structure": {"method": "A learned potential's quench, last relaxed in r²SCAN+rVV10 by our DFT code.", "cubic_cell_side_angstrom": 10.753, "positions_angstrom": {"O": [[5.05, 9.42, 3.35], [0.16, 8.48, 0.67], [8.08, 1.38, 10.73], [2.95, 0.92, 8.87], [2.14, 9.62, 10.09], [9.0, 3.35, 7.02], [4.73, 5.0, 9.06], [10.1, 6.25, 2.6], [5.82, 1.86, 9.09], [10.25, 0.04, 10.18], [3.72, 5.1, 6.18], [2.12, 7.74, 1.75], [1.09, 5.91, 0.24], [6.49, 4.42, 6.84], [3.36, 5.04, 1.32], [2.29, 3.98, 9.01], [8.14, 0.7, 8.07], [0.8, 4.13, 2.07], [10.15, 9.74, 3.15], [6.8, 6.63, 1.23], [1.61, 7.44, 8.63], [9.65, 0.33, 5.94], [4.84, 10.67, 0.85], [1.81, 3.08, 6.21], [8.53, 8.38, 1.34], [1.58, 6.22, 6.39], [5.55, 10.13, 8.78], [6.59, 1.63, 6.25], [9.69, 3.42, 10.16], [7.39, 10.42, 4.43], [7.67, 9.46, 9.95], [4.4, 7.47, 7.57], [10.05, 7.9, 5.45], [7.22, 4.05, 9.52], [6.03, 7.46, 9.76], [4.25, 1.41, 3.38], [6.58, 7.14, 6.04], [4.85, 5.68, 3.29], [1.83, 9.04, 3.9], [2.11, 6.13, 3.72], [3.04, 3.64, 3.98], [9.53, 2.34, 1.87], [3.38, 6.83, 10.07], [4.67, 7.76, 1.33], [4.52, 7.58, 4.92], [0.09, 5.37, 8.3], [5.57, 9.86, 6.29], [0.65, 1.54, 7.8], [3.47, 2.53, 0.99], [0.87, 1.05, 4.62], [8.79, 6.42, 7.25], [10.19, 8.72, 8.76], [8.31, 4.63, 1.81], [7.15, 10.26, 1.89], [6.3, 2.11, 2.08], [5.71, 4.19, 0.92], [0.24, 4.16, 4.79], [1.11, 9.37, 6.92], [7.9, 9.06, 6.89], [4.22, 2.81, 7.48], [8.84, 2.63, 4.55], [6.01, 3.69, 4.4], [1.19, 1.96, 0.02], [3.26, 0.73, 6.23], [8.95, 6.32, 10.24], [7.58, 7.99, 3.9], [1.92, 0.02, 1.81], [8.3, 5.29, 4.71]], "Ti": [[1.84, 7.67, 10.42], [10.07, 1.87, 0.2], [8.31, 9.48, 3.09], [5.55, 0.44, 2.44], [2.41, 2.54, 7.93], [1.98, 4.9, 5.14], [5.75, 3.69, 8.38], [7.9, 10.74, 6.32], [7.12, 0.51, 9.44], [5.96, 8.82, 4.83], [8.4, 6.89, 5.46], [9.51, 9.11, 10.36], [8.64, 6.43, 1.19], [1.05, 9.3, 2.21], [1.06, 6.0, 2.11], [7.35, 3.18, 5.57]], "Zr": [[0.01, 7.19, 7.36], [0.96, 10.42, 8.62], [3.01, 0.68, 0.25], [9.68, 4.0, 3.19], [9.06, 4.76, 8.59], [6.45, 8.59, 0.71], [5.02, 5.96, 0.23], [7.46, 3.19, 0.69], [2.72, 1.74, 4.66], [6.14, 8.34, 7.95], [3.11, 6.13, 8.01], [3.73, 7.47, 3.09], [5.38, 5.59, 5.26], [4.63, 3.56, 2.58], [10.48, 2.38, 6.03], [4.86, 0.78, 7.41], [0.38, 9.76, 5.12], [1.97, 3.89, 0.33]]}}, "density": {"method": "The volume that VASP's r²SCAN+rVV10 gave after the learned potential's quench.", "known_error": "It was 4% from the measured density (root mean square) in 45 oxide glasses and dense films.", "g_per_cm3": 4.67}, "thermal_conductivity": {"method": "Calculated by the harmonic theory of Allen and Feldman, in r²SCAN+rVV10 without spin, by our plane-wave PAW DFT code. That relaxed the cell's atoms again at its volume, to 0.003 eV/Å, and found its force constants by perturbation theory, at 500 eV and Γ. They were interpolated to 4×4×4 wavevectors, with the long-ranged forces of the Born charges. A mode's diffusivity sums its couplings to the others by the heat flux, and we gave that sum's delta function a Gaussian's standard deviation of 1.2 meV, which is four spacings of the lower half of the modes. The modes have Bose–Einstein statistics, and the structure is frozen at every temperature. Anharmonicity, the long free paths of sound waves, any electrons' heat and a film's interfaces are left out.", "known_error": "It usually reads low, and it failed its check on films. For about 55 bulk oxide glasses at room temperature, it gave a median 0.8 of the measured value, and 0.65 to 1.1 for eight in ten. About a quarter of those were measured as diffusivities, which we multiplied by our own heat capacities. For 19 oxide and nitride films the median was 0.8 too, but that range was 0.5 to 1.6, and it predicted the changes between one laboratory's films no better than assuming none. In–Zn and In–Ga–Zn oxides read 0.45 to 0.75, and no oxide of Hf or Zr could be checked. Other temperatures are nearly unchecked, and the cold values can be much lower still, as Si₃N₄'s was at 100 K.", "at_300_k_w_per_m_k": 1.01, "along_x_y_and_z_at_300_k_w_per_m_k": [0.993, 1.02, 1.01], "by_temperature_w_per_m_k": {"100 K": 0.457, "150 K": 0.666, "200 K": 0.82, "250 K": 0.931, "300 K": 1.01, "400 K": 1.11, "500 K": 1.17, "600 K": 1.2}}, "dielectric_response": {"method": "Perturbation theory in r²SCAN+rVV10 by our DFT code, on a shifted 2×2×2 mesh, with the ions' part from the harmonic modes at Γ. One soft mode can dominate that part in a cell.", "known_error": "These weren't themselves checked against measurements. In 356 oxide cells both constants were a median 2% above those of a method in VASP, whose static constant erred by about 25% against measured oxides. That one was 1.6 to 1.8 times too high for five of nine films with much La or Zr, and only 0.4 to 0.6 of the four highest measured constants, those of Nb₂O₅, SrTa₂O₆, LaLuO₃ and a bismuth borate.", "electronic_dielectric_constant": 4.91, "static_dielectric_constant": 23.5, "mean_born_charges_e": {"O": -2.56, "Ti": 4.88, "Zr": 5.35}}, "run_times": ["r²SCAN+rVV10 relaxation, perturbation theory with a field and Allen–Feldman sums in our DFT code (102 atoms): 640 s on 16 vCPUs (AMD EPYC)."]}